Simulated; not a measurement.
{"property": "core-level binding energies and their shifts (XPS)", "surface": "bare Si(100), with buckled dimers (p(2×2))", "species": "N2O (nitrous oxide), after a reaction on the surface. It is split into N2 (with no bond to the surface) and O (bonded to the surface's Si). Within the adsorbate 1 N–O bond opened.", "structure_from": "r²SCAN+rVV10 in our DFT code relaxed it, after a search with a learned potential. That search was for the whole adsorbate and met this product on the way, so other products may lie lower, and the barrier to it wasn't calculated. In that functional it lies at -4.30 eV from the clean slab and the free adsorbate.", "series": ["Core levels of the products of the adsorption of oxidants on bare Si(100), with buckled dimers (p(2×2)), changing the oxidant", "Core levels of the products of the adsorption of N2O on the bare (100) faces of group IV, changing the crystal", "Core levels of the products of the adsorption of N2O on Si(100), changing how the surface is ended"], "slab": "The slab was cut from the bulk crystal, with 7 atomic layers and an H-capped back. The lowest 2 layers and their H are held. Here its cell has 56 Si, 16 H, 2 N and O in all, on 1.18 nm², which makes 0.85 of the added species per nm². The p(2×2) buckling stands in for the real face's closely related c(4×2).", "definition": "A binding energy is the energy that takes one electron out of that atom's core shell, with the other electrons relaxed and the nuclei held, as in the main line of an X-ray photoelectron spectrum (XPS). It counts from the clean face's vacuum level, with the substrate's own lines held where they are on the clean face, as spectra are aligned in practice. A measured spectrum counts from the sample's Fermi level, and so lies several eV lower, so it's the distances between the lines here, the substrate's included, that compare with one. A shift is this line less the other, so that a positive one is a higher binding energy. Its initial-state part is the change in the depth of the shell's Kohn–Sham level without a hole, and its final-state part is the rest, which is negative where the hole is better screened. Satellites, multiplets and vibrations are left out.", "method": "Plane-wave PAW DFT in VASP 6.6.1, in r²SCAN, HSE06 and PBEsol, all on that one structure, with a cutoff of 450 eV, real-space projectors, Gaussian smearing of 0.05 eV, a shifted 2×2 mesh, and the Coulomb kernel cut off across the vacuum. The PAW files are Si_GW, H, N_GW and O. Each energy is the difference of two self-consistent total energies, with and without the hole (ΔSCF). The hole is spherical and has no spin, and the rest of the core is frozen. The runs have no spin. The electron leaves the slab. Our own classical correction turns the thin slab, with a hole in every cell, into a thick solid with one hole. It treats the hole as a charge in a layered dielectric (after Komsa and Pasquarello, Phys. Rev. Lett. 110, 095505, 2013), whose permittivity is the slab's own answer to a field in r²SCAN. With a hole the bands' fillings are held, with few or no empty bands, so VASP's warnings of too few bands and of their order are expected. The energy is minimised until a step gains under 3 meV, or for at most 16 steps (twice, if those still gain over 30), in PBEsol from the ground state's orbitals, and then in each other functional from the last one's. That aims at the state which grows out of the ground state, though where the hole pulls an empty level down, electrons can drift into it. HSE06 took one point of that mesh, plus r²SCAN's change from there to the whole mesh. Charges are Bader's, from critic2, and count the hole's own. They're only a rough guide to a shift, since a hole makes its atom's basin swell, and the border between two atoms of one element moves easily. So a species' gain of Bader electrons overstates what the hole draws from the slab, most of all where its atom is bonded to the surface. A bond here is a distance within about 0.4 Å of the sum of two covalent radii.", "scale": "The calculation gives only differences, so each functional is made to match one measured line of each element, which no shift depends on: O 1s at 539.9 eV in H2O gas (as given by Ozaki et al., 2016); N 1s at 405.52 eV in NH3 gas (as given by Jana and Herbert, 2023); Si 2p3/2 at 107.1 eV in SiH4 gas (our estimate from the 107.3 eV that Ozaki et al., 2016 give for Si 2p, which we take for the doublet's centre).", "known_errors": "Our lab check was on bare and ended faces of Si, Ge, diamond and SiC, small organic molecules on Si and Ge, and bare III–V faces. r²SCAN missed 31 measured shifts between two lines of one element in one sample by 0.12 eV on average, or 25% of their mean size (HSE06 by 0.12 eV and PBEsol by 0.14 eV), and by 0.6 at most, and had the right sign in 24 of the 25 of 0.2 eV or more. It missed 6 distances between lines of unlike elements by 0.17 eV on average, or 0.06% (HSE06 by 0.16 eV and PBEsol by 0.24 eV), and by 0.3 at most. In a change of those from one species or surface to another it missed by 0.23 eV, or 25% of the changes' mean size. That met our own marks. On the molecules by which we chose the PAW files, r²SCAN's shifts differed on average from those of all-electron PySCF, whose whole core relaxes, by 0.03 eV for O (2%; 8 molecules; 0.05 eV in the final-state part alone), 0.04 eV for N (1%; 8 molecules; 0.02 eV in the final-state part alone) and 0.18 eV for Si (7%; 6 molecules; 0.11 eV in the final-state part alone). In tests on a few insulators and semiconductors, a line moved by 0.03 eV on average and 0.16 at most with the holes twice as far apart, at the same coverage (21 holes, in PBEsol); by 0.03 eV on average and 0.10 at most with a thicker slab (9 holes, in PBEsol); by 0.01 eV on average and 0.08 at most with a finer k-mesh (15 holes, in PBEsol); by 0.03 eV on average and 0.13 at most with a cutoff of 600 eV and exact projectors (9 holes, in r²SCAN). No shift of a surface species from a free molecule was checked against measurements, and such a one also has the error of the face's vacuum level. The lines are for this coverage, and include the field of the species in the other cells. In three PBEsol tests outside metals, a quarter of the coverage moved a line by 0.14 to 0.37 eV, or 14 to 27% of the species' change to the vacuum level. A line also depends on its structure: bonds 0.02 Å shorter moved one molecule's Hf 4f by 0.22 eV.", "substrate": {"about": "Its own lines are of a hole on one atom near the clean slab's middle, which is only 4 Å under its outermost atoms, moved by their initial-state shifts to the mean of that element's atoms there.", "binding_energy_eV": {"Si 2p3/2": {"r²SCAN": 104.24, "HSE06": 104.29, "PBEsol": 104.34}}, "standard_deviation_of_those_atoms'_levels_in_r²SCAN_eV": {"Si": 0.17}, "electronic_permittivity_in_the_slab's_middle_in_r²SCAN": 13.0, "change_of_the_vacuum_level_from_the_clean_face's_in_r²SCAN_eV": -0.08}, "lines": [{"line": "O 1s", "atom": "O1", "which_is": "O, bonded to 2 Si of the surface", "atoms_like_it_with_itself": 1, "bond_lengths_ang": {"surface Si": [1.62, 1.68]}, "height_over_the_clean_face's_outermost_heavy_atom_ang": -0.4, "binding_energy_eV": {"r²SCAN": 536.24, "HSE06": 536.15, "PBEsol": 536.23}, "shifts": [{"from": "free N2O's O bonded to N", "eV": {"r²SCAN": -5.56, "HSE06": -5.53, "PBEsol": -5.59}, "initial-state_part_in_r²SCAN_eV": -1.86, "final-state_part_in_r²SCAN_eV": -3.7}], "in_r²SCAN": {"bader_charge_without_and_with_the_hole_e": [-1.63, -0.98], "species'_gain_of_bader_electrons_with_the_hole": 0.33, "correction_for_the_hole's_images_already_included_eV": 2.26}}, {"line": "N 1s", "atom": "N2", "which_is": "N in N2 (which has no bond to the surface), bonded to N", "atoms_like_it_with_itself": 2, "bond_lengths_ang": {"N": [1.09]}, "height_over_the_clean_face's_outermost_heavy_atom_ang": 2.4, "doubt": "Its energy was slow to settle, probably as electrons drifted into a level that the hole pulls down. So every functional's value may include some or all of that transfer, and a measured line may be split, or lie higher. The hole draws much of an electron from the slab, although its species has no bond to the surface. That state may be weak in a spectrum, whose main line would then lie higher.", "binding_energy_eV": {"r²SCAN": 405.99, "HSE06": 406.45, "PBEsol": 405.75}, "shifts": [{"from": "free N2O's N bonded to N", "eV": {"r²SCAN": -2.53, "HSE06": -2.28, "PBEsol": -2.72}, "initial-state_part_in_r²SCAN_eV": 0.7, "final-state_part_in_r²SCAN_eV": -3.23}], "in_r²SCAN": {"bader_charge_without_and_with_the_hole_e": [null, -0.58], "species'_gain_of_bader_electrons_with_the_hole": 0.69, "correction_for_the_hole's_images_already_included_eV": 2.43}}, {"line": "Si 2p3/2", "atom": "Si3", "which_is": "surface Si bonded to 3 Si, and to O of the species", "atoms_like_it_with_itself": 1, "bond_lengths_ang": {"Si": [2.35, 2.37, 2.38], "species O": [1.68]}, "height_over_the_clean_face's_outermost_heavy_atom_ang": -1.4, "binding_energy_eV": {"r²SCAN": 105.04, "HSE06": 105.08, "PBEsol": 105.05}, "shifts": [{"from": "the substrate's own line", "eV": {"r²SCAN": 0.8, "HSE06": 0.79, "PBEsol": 0.71}, "initial-state_part_in_r²SCAN_eV": 0.57, "final-state_part_in_r²SCAN_eV": 0.23}], "in_r²SCAN": {"bader_charge_without_and_with_the_hole_e": [0.72, -0.3], "correction_for_the_hole's_images_already_included_eV": 2.21}}, {"line": "Si 2p3/2", "atom": "Si4", "which_is": "surface Si bonded to 2 Si, and to O of the species", "atoms_like_it_with_itself": 1, "bond_lengths_ang": {"Si": [2.31, 2.31], "species O": [1.62]}, "height_over_the_clean_face's_outermost_heavy_atom_ang": -0.5, "doubt": "Its energy was slow to settle, probably as electrons drifted into a level that the hole pulls down. So every functional's value may include some or all of that transfer, and a measured line may be split, or lie higher. ", "binding_energy_eV": {"r²SCAN": 105.41, "HSE06": 105.57, "PBEsol": 105.38}, "shifts": [{"from": "the substrate's own line", "eV": {"r²SCAN": 1.16, "HSE06": 1.28, "PBEsol": 1.04}, "initial-state_part_in_r²SCAN_eV": 1.05, "final-state_part_in_r²SCAN_eV": 0.11}], "in_r²SCAN": {"bader_charge_without_and_with_the_hole_e": [0.5, 0.1], "correction_for_the_hole's_images_already_included_eV": 2.24}}], "agreement_of_the_functionals": {"shifts_whose_sign_they_agree_on": 4, "shifts_whose_sign_they_disagree_on": 0, "their_mean_span": "0.21 eV, or 8% of the shifts' mean size"}, "clean_face's_top_atoms'_binding_energies_in_r²SCAN_eV": ["Si bonded to 3 Si, 0.0 Å deep: 103.74", "Si bonded to 4 Si, 1.5 Å deep: 104.27", "Si bonded to 3 Si, 0.7 Å deep: 104.46"], "structure": {"about": "In Å, with z along the outward normal. The atoms with lines are numbered, and the rest of the species and the slab's nearest atoms follow.", "cell_ang": [[10.872, 0.0, 0.0], [0.0, 10.872, 0.0], [0.0, 0.0, 22.0]], "atoms": ["O1 0.00 0.00 0.00", "N2 -0.68 3.38 2.83", "Si3 0.90 0.96 -1.05", "Si4 -0.12 -1.61 -0.11", "N -0.54 4.26 2.19", "Si -2.14 -2.21 -1.07", "Si 1.62 -3.02 0.44", "Si 2.54 1.83 0.39", "Si 1.99 -0.52 -2.55", "Si -0.67 2.20 -2.34", "Si -1.44 -5.34 -0.32", "Si -0.71 -3.30 -2.61", "Si 0.62 -4.55 -1.10", "Si 4.01 0.17 -0.32", "Si 3.18 -1.91 -1.02", "Si 3.43 3.41 -1.11"]}, "run_times": ["the ground state of a slab in VASP, in PBEsol and then r²SCAN, with its answer to a field (75 atoms): 406 s on 16 vCPUs (Intel Xeon).", "the ground state of a slab in VASP, in PBEsol and then r²SCAN and then HSE06 (75 atoms): 435 s on 16 vCPUs (AMD EPYC).", "a core hole of a slab in VASP, in PBEsol and then r²SCAN, 4 runs (75 atoms): 247 to 382 s each on 16 vCPUs (AMD EPYC).", "a core hole of a slab in VASP, in PBEsol and then r²SCAN and then HSE06, 4 runs (75 atoms): 334 to 388 s each on 16 vCPUs (AMD EPYC, Intel Xeon)."]}